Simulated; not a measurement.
{"formula": "Sr2LaFe3O9", "space_group": "P-3m1", "property": "a calculation that gave no result", "of": {"calculation": "the dielectric response"}, "method": {"name": "the dielectric response, for the crystal as relaxed in r²SCAN+U (U = 2.5 eV on Fe)", "program": "dft"}, "notes": ["The remaining notes are on the crystal's structure and ground state.", "In our tests on oxides, the gap in r²SCAN with a U missed measured ones by 0.5 eV on average, and was about as often too wide as too narrow.", "r²SCAN+U can choose the wrong magnetic order, or give one to a crystal that really has none."], "caution": "The crystal's structure or ground state is in some doubt; see the notes after the results.", "structure": {"cell": {"a": 5.478, "c": 6.712}, "sites": [["Sr", "2d", "1/3", "2/3", 0.3353], ["La", "1a", 0, 0, 0], ["Fe", "1b", 0, 0, 0.5], ["Fe", "2d", "1/3", "2/3", 0.8296], ["O", "3e", 0.5, 0, 0], ["O", "6i", 0.1655, 0.8345, 0.675]], "relaxed_in": "r²SCAN+U (U = 2.5 eV on Fe)", "starting_structure": "a calculated one from the Materials Project"}, "ground_state": {"method": "r²SCAN+U", "program": "dft", "energy_above_hull_meV_per_atom": 2, "magnetic_order": "antiferromagnetic", "kind_of_order_is_decided_in_this_method": false}, "notes_on_the_results": {"notes": ["In r²SCAN+U the gap is under 0.3 eV, so the crystal was relaxed again in PBEsol+U, with a U of 3.5 eV on Fe. Its cell is then 1.6% smaller, and its gap on the k-mesh is 0.19 eV. The response to a field would need more k-points than we allow for this cell.", "Perturbation theory here doesn't take r²SCAN+U with spin. So this calculation moves atoms for the vibrations and the Born charges, and takes the electronic permittivity from HSE06, or failing that from PBEsol. It also repeats the whole in PBEsol, for comparison. But where the gap on the k-mesh is under 0.3 eV, it first relaxes the crystal again, with a U or in PBEsol, and in PBEsol perturbation theory gives everything.", "The remaining notes are on the crystal's structure and ground state.", "The magnetic order is undecided, since a last start reached a state below the one that is given, and no other orders were tried there.", "Relaxed from bonds that are long and short in turn from ion to ion, which the starting structure's symmetry forbids, the crystal reaches a state with opposed spins that lies 15.6 meV per Fe below the state that is given, with a gap of about 0.3 eV. That shifts atoms by up to 0.21 Å, and the gain includes any tilts or other moves that come with it. So it would distort, and the values are the undistorted crystal's.", "In its magnetic order, a distortion shifts atoms by up to 0.04 Å, which is averaged out in the structure that is given."]}, "run_times": {"this_calculation": ["PBEsol+U single point, 6 runs (30 atoms, 36 k-points, spin-polarised): 20 to 39 s each on 4 vCPUs (AMD EPYC), summing to 3.1 min.", "PBEsol+U single point, 2 runs (30 atoms, spin-polarised): 16 s (144 k-points) and 22 s (192 k-points) on 16 vCPUs (AMD EPYC).", "PBEsol+U search for the lowest filling of the orbitals (30 atoms, 9 k-points, spin-polarised, light settings): 14 s on 4 vCPUs (AMD EPYC).", "PBEsol+U relaxation (30 atoms, 81 k-points, spin-polarised, 9 steps): 38 s on 16 vCPUs (AMD EPYC).", "PBEsol+U single point with band energies, 3 runs (30 atoms, 144 k-points, spin-polarised): from 20 s (bands at 11 k-points) to 44 s (bands at 57 k-points) on 16 vCPUs, summing to 95 s.", "PBEsol+U DFPT Γ-point phonons, permittivity and Born charges with their ground state (30 atoms, 144 k-points, 432-point k-mesh for the field's response in a reduced basis, spin-polarised): 1.9 h on 32 vCPUs (AMD EPYC).", "PBEsol+U DFPT permittivity and Born charges with their ground state (30 atoms, 605 k-points, spin-polarised): 71 min on 32 vCPUs (Intel Xeon).", "Together these used 100 vCPU-hours."]}}